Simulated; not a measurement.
{"formula": "La2ScTiS6", "space_group": "P2_1/c", "property": "infrared spectrum", "method": {"name": "r²SCAN, from the harmonic vibrations at Γ and the Born charges, with those charges from Berry phases, and with the electronic permittivity in HSE06", "program": "dft", "known_error": "In our tests of r²SCAN on 200 measured infrared and Raman lines of 41 crystals, half of the frequencies were within 1.6% and nine in ten within 7%, soft ones worst, but no intensity was compared with a measurement; none of those tests was on a magnet."}, "notes": ["In our tests HSE06's electronic permittivity was 5% below the measured one in MnO, and 7 to 25% below PBEsol+U's in four oxides.", "By symmetry, the optical modes are 12Ag + 12Bg, seen in Raman spectra alone; and 17Au + 16Bu, seen in infrared spectra alone.", "Only a few kinds of bond are examined in naming a mode's motion, so it may also stretch others.", "The magnetic order has less symmetry than the atoms, and the modes are averaged over its domains, so any splitting that it causes is left out.", "The lines are at their harmonic, transverse frequencies. Stability away from Γ wasn't calculated. Intensities are areas, averaged over directions and for a mole of the formula as it's written. A relative one has the largest as 100, and is null where symmetry forbids the line. Brackets give the direction of the field that is absorbed. Only the main shares of the kinetic energy are given.", "The remaining notes are on the crystal's structure and ground state.", "r²SCAN can choose the wrong magnetic order, or give one to a crystal that really has none."], "caution": "Some of these results are doubtful; see the notes after them.", "values": {"infrared_active_lines": 33, "strongest_line_cm-1": 219, "its_intensity_km_per_mol": 1232, "total_intensity_km_per_mol": 7870, "highest_polar_longitudinal_frequency_cm-1": 407, "lines": [{"frequency_cm-1": 61, "symmetry": "Au (∥ b)", "relative_intensity": 0, "raman_active": false, "kinetic_energy": "La 68%, S 22%"}, {"frequency_cm-1": 72, "symmetry": "Bg", "relative_intensity": null, "raman_active": true, "kinetic_energy": "La 91%"}, {"frequency_cm-1": 77, "symmetry": "Ag", "relative_intensity": null, "raman_active": true, "kinetic_energy": "La 92%"}, {"frequency_cm-1": 83, "symmetry": "Au (∥ b)", "relative_intensity": 0, "raman_active": false, "kinetic_energy": "La 82%"}, {"frequency_cm-1": 85, "symmetry": "Ag", "relative_intensity": null, "raman_active": true, "kinetic_energy": "La 94%"}, {"frequency_cm-1": 87, "symmetry": "Bu (⊥ b)", "relative_intensity": 4, "raman_active": false, "kinetic_energy": "La 65%, S 25%"}, {"frequency_cm-1": 95, "symmetry": "Ag", "relative_intensity": null, "raman_active": true, "kinetic_energy": "La 93%"}, {"frequency_cm-1": 98, "symmetry": "Bg", "relative_intensity": null, "raman_active": true, "kinetic_energy": "La 83%, S 17%"}, {"frequency_cm-1": 107, "symmetry": "Bu (⊥ b)", "relative_intensity": 5, "raman_active": false, "kinetic_energy": "Sc 29%, La 28%, Ti 25%"}, {"frequency_cm-1": 109, "symmetry": "Au (∥ b)", "relative_intensity": 0, "raman_active": false, "kinetic_energy": "S 28%, La 26%, Ti 26%"}, {"frequency_cm-1": 113, "symmetry": "Bu (⊥ b)", "relative_intensity": 11, "raman_active": false, "kinetic_energy": "La 43%, Ti 24%, S 21%"}, {"frequency_cm-1": 118, "symmetry": "Bg", "relative_intensity": null, "raman_active": true, "kinetic_energy": "La 84%, S 16%"}, {"frequency_cm-1": 119, "symmetry": "Bu (⊥ b)", "relative_intensity": 19, "raman_active": false, "kinetic_energy": "S 45%, La 22%, Ti 17%"}, {"frequency_cm-1": 131, "symmetry": "Au (∥ b)", "relative_intensity": 0, "raman_active": false, "kinetic_energy": "Sc 32%, Ti 30%, S 19%"}, {"frequency_cm-1": 138, "symmetry": "Au (∥ b)", "relative_intensity": 0, "raman_active": false, "kinetic_energy": "Ti 46%, Sc 20%, S 20%"}, {"frequency_cm-1": 152, "symmetry": "Au (∥ b)", "relative_intensity": 25, "raman_active": false, "kinetic_energy": "S 79%"}, {"frequency_cm-1": 158, "symmetry": "Ag", "relative_intensity": null, "raman_active": true, "kinetic_energy": "S 93%"}, {"frequency_cm-1": 160, "symmetry": "Bg", "relative_intensity": null, "raman_active": true, "kinetic_energy": "S 90%"}, {"frequency_cm-1": 161, "symmetry": "Au (∥ b)", "relative_intensity": 0, "raman_active": false, "kinetic_energy": "S 85%"}, {"frequency_cm-1": 166, "symmetry": "Bu (⊥ b)", "relative_intensity": 15, "raman_active": false, "kinetic_energy": "S 68%, Ti 16%"}, {"frequency_cm-1": 172, "symmetry": "Bg", "relative_intensity": null, "raman_active": true, "kinetic_energy": "S 90%"}, {"frequency_cm-1": 173, "symmetry": "Ag", "relative_intensity": null, "raman_active": true, "kinetic_energy": "S 100%"}, {"frequency_cm-1": 175, "symmetry": "Bu (⊥ b)", "relative_intensity": 39, "raman_active": false, "kinetic_energy": "S 77%, Ti 16%"}, {"frequency_cm-1": 182, "symmetry": "Ag", "relative_intensity": null, "raman_active": true, "kinetic_energy": "S 99%"}, {"frequency_cm-1": 187, "symmetry": "Au (∥ b)", "relative_intensity": 15, "raman_active": false, "kinetic_energy": "S 86%"}, {"frequency_cm-1": 190, "symmetry": "Bg", "relative_intensity": null, "raman_active": true, "kinetic_energy": "S 94%"}, {"frequency_cm-1": 190, "symmetry": "Bu (⊥ b)", "relative_intensity": 63, "raman_active": false, "kinetic_energy": "S 58%, Ti 21%, Sc 20%"}, {"frequency_cm-1": 196, "symmetry": "Bg", "relative_intensity": null, "raman_active": true, "kinetic_energy": "S 93%"}, {"frequency_cm-1": 199, "symmetry": "Au (∥ b)", "relative_intensity": 4, "raman_active": false, "kinetic_energy": "S 61%, Ti 26%"}, {"frequency_cm-1": 200, "symmetry": "Bu (⊥ b)", "relative_intensity": 30, "raman_active": false, "kinetic_energy": "S 62%"}, {"frequency_cm-1": 209, "symmetry": "Bu (⊥ b)", "relative_intensity": 33, "raman_active": false, "kinetic_energy": "S 57%, Ti 18%, Sc 15%"}, {"frequency_cm-1": 211, "symmetry": "Au (∥ b)", "relative_intensity": 20, "raman_active": false, "kinetic_energy": "S 51%, Sc 35%"}, {"frequency_cm-1": 213, "symmetry": "Ag", "relative_intensity": null, "raman_active": true, "kinetic_energy": "S 97%"}, {"frequency_cm-1": 219, "symmetry": "Au (∥ b)", "relative_intensity": 100, "raman_active": false, "kinetic_energy": "S 61%, Ti 25%"}, {"frequency_cm-1": 232, "symmetry": "Bu (⊥ b)", "relative_intensity": 29, "raman_active": false, "kinetic_energy": "Sc 43%, Ti 29%, S 28%", "motion": "stretches Ti–S and Sc–S"}, {"frequency_cm-1": 242, "symmetry": "Ag", "relative_intensity": null, "raman_active": true, "kinetic_energy": "S 96%"}, {"frequency_cm-1": 243, "symmetry": "Au (∥ b)", "relative_intensity": 8, "raman_active": false, "kinetic_energy": "S 37%, Sc 35%, Ti 24%"}, {"frequency_cm-1": 246, "symmetry": "Ag", "relative_intensity": null, "raman_active": true, "kinetic_energy": "S 95%"}, {"frequency_cm-1": 247, "symmetry": "Bu (⊥ b)", "relative_intensity": 12, "raman_active": false, "kinetic_energy": "S 58%, Ti 21%, Sc 21%"}, {"frequency_cm-1": 256, "symmetry": "Bg", "relative_intensity": null, "raman_active": true, "kinetic_energy": "S 96%"}, {"frequency_cm-1": 263, "symmetry": "Ag", "relative_intensity": null, "raman_active": true, "kinetic_energy": "S 100%", "motion": "stretches Sc–S and Ti–S"}, {"frequency_cm-1": 264, "symmetry": "Au (∥ b)", "relative_intensity": 5, "raman_active": false, "kinetic_energy": "S 41%, Ti 32%, Sc 25%"}, {"frequency_cm-1": 267, "symmetry": "Bu (⊥ b)", "relative_intensity": 4, "raman_active": false, "kinetic_energy": "S 64%, Ti 21%"}, {"frequency_cm-1": 267, "symmetry": "Bg", "relative_intensity": null, "raman_active": true, "kinetic_energy": "S 99%", "motion": "stretches Ti–S and Sc–S"}, {"frequency_cm-1": 276, "symmetry": "Ag", "relative_intensity": null, "raman_active": true, "kinetic_energy": "S 100%"}, {"frequency_cm-1": 276, "symmetry": "Bg", "relative_intensity": null, "raman_active": true, "kinetic_energy": "S 99%"}, {"frequency_cm-1": 281, "symmetry": "Bu (⊥ b)", "relative_intensity": 0, "raman_active": false, "kinetic_energy": "S 78%", "motion": "stretches Sc–S and Ti–S"}, {"frequency_cm-1": 285, "symmetry": "Au (∥ b)", "relative_intensity": 0, "raman_active": false, "kinetic_energy": "S 71%, Sc 18%", "motion": "stretches Sc–S and Ti–S"}, {"frequency_cm-1": 289, "symmetry": "Bu (⊥ b)", "relative_intensity": 38, "raman_active": false, "kinetic_energy": "S 40%, Sc 31%, Ti 28%"}, {"frequency_cm-1": 290, "symmetry": "Au (∥ b)", "relative_intensity": 44, "raman_active": false, "kinetic_energy": "S 86%", "motion": "stretches Sc–S and Ti–S"}, {"frequency_cm-1": 297, "symmetry": "Bu (⊥ b)", "relative_intensity": 19, "raman_active": false, "kinetic_energy": "S 55%, Sc 25%, Ti 15%", "motion": "stretches Sc–S and Ti–S"}, {"frequency_cm-1": 309, "symmetry": "Au (∥ b)", "relative_intensity": 0, "raman_active": false, "kinetic_energy": "S 73%, Sc 23%", "motion": "stretches Sc–S"}, {"frequency_cm-1": 312, "symmetry": "Au (∥ b)", "relative_intensity": 0, "raman_active": false, "kinetic_energy": "S 37%, Ti 37%, Sc 25%", "motion": "stretches Ti–S"}, {"frequency_cm-1": 315, "symmetry": "Bu (⊥ b)", "relative_intensity": 97, "raman_active": false, "kinetic_energy": "S 78%", "motion": "stretches Sc–S and Ti–S"}, {"frequency_cm-1": 327, "symmetry": "Bg", "relative_intensity": null, "raman_active": true, "kinetic_energy": "S 100%", "motion": "stretches Ti–S and Sc–S"}, {"frequency_cm-1": 349, "symmetry": "Bg", "relative_intensity": null, "raman_active": true, "kinetic_energy": "S 98%"}, {"frequency_cm-1": 359, "symmetry": "Ag", "relative_intensity": null, "raman_active": true, "kinetic_energy": "S 100%", "motion": "stretches Ti–S and Sc–S"}]}, "structure": {"cell": {"a": 6.5, "b": 7.187, "c": 11.424, "beta": 123.85}, "sites": [["La", "4e", 0.2871, 0.0949, 0.7505], ["Sc", "2a", 0, 0, 0], ["Ti", "2d", 0.5, 0, 0.5], ["S", "4e", 0.1439, 0.0267, 0.2559], ["S", "4e", 0.2388, 0.6881, 0.0541], ["S", "4e", 0.3749, 0.1925, 0.0544]], "relaxed_in": "r²SCAN", "starting_structure": "a calculated one from the Alexandria database"}, "ground_state": {"method": "r²SCAN", "program": "dft", "energy_above_hull_meV_per_atom": 12, "magnetic_order": "antiferromagnetic", "kind_of_order_is_decided_in_this_method": false}, "notes_on_the_results": {"notes": ["The second strongest line, at 315 cm⁻¹, is 97% as strong as the strongest, so a small error could make them change places.", "The Born charges, as means over directions and each element's atoms, are 4.32 for La, 4.61 for Sc, 3.75 for Ti and −2.83 for S. A line's dipole needn't follow from the mean Born charges, since their principal values run from 2.70 to 4.92 for Ti and from −4.17 to −1.75 for S.", "The remaining notes are on the crystal's structure and ground state.", "The magnetic order is undecided, since the lowest states are too close to rank with confidence.", "The gap depends on the order: in r²SCAN and on the same k-points, another state, with a net moment of 1.0 μB per formula unit, has a gap that is 0.23 eV narrower.", "Without a U, the gap in r²SCAN of a compound with moments on an open d shell can be several times too narrow."]}, "run_times": {"this_property": ["r²SCAN finite-difference Γ-point phonons with their ground state (40 atoms, 48 k-points, spin-polarised): 5.9 h on 16 vCPUs (Intel Xeon).", "r²SCAN single point with Berry-phase polarisation, 61 runs (40 atoms, 96 k-points, spin-polarised): 3.0 to 13 min each on 16 vCPUs, summing to 7.5 h.", "HSE06 single point (40 atoms, 12 k-points, spin-polarised): 13 min on 16 vCPUs (Intel Xeon).", "HSE06 DFPT permittivity and Born charges with their ground state (40 atoms, 12 k-points, further k-points of its own for the field's response, spin-polarised): 61 min on 32 vCPUs (Intel Xeon).", "Together these used 250 vCPU-hours."]}}